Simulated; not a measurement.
{"formula": "YbAg2", "space_group": "I4/mmm", "property": "magnetic ground state among collinear orders", "method": {"name": "r²SCAN", "program": "dft", "known_error": "On compounds of Ce, Yb and the actinides in our tests, it told rightly whether a magnet has a net moment or is an antiferromagnet in 29 of 41, and gave moments to 30 of 43 that have no magnetic order."}, "notes": ["The moments are spins alone, and a site's is that within a sphere whose radius is about 0.4 of its atom's shortest bond.", "The values with spin–orbit coupling rest on a further run, with no atom moved and the spins started along c. All the others leave it out.", "A real form can lie above another if it is made at high pressure or temperature. DFT can also misrank two forms, as r²SCAN puts rutile above anatase, and hcp Co above bcc.", "r²SCAN binds trivalent Yb too weakly, by about 0.6 eV for each Yb atom beyond its usual error, and divalent YbCl₂ by 0.4, in our tests against measurement. It also puts Yb's filled 4f levels too high, which narrows the gap of a compound of divalent Yb or closes it."], "caution": "Some of these results are doubtful; see the notes after them.", "structure": {"cell": {"a": 3.674, "c": 9.452}, "sites": [["Yb", "2a", 0, 0, 0], ["Ag", "4e", 0, 0, 0.3247]], "relaxed_in": "r²SCAN", "starting_structure": "a calculated one from the Materials Project"}, "values": {"magnetic_order": "antiferromagnetic", "kind_of_order_is_decided_in_this_method": false, "net_moment_μB_per_formula_unit": 0.0, "site_moments_μB": {"Yb": [0.21, -0.21]}, "with_spin_orbit": {"sizes_of_spin_moments_μB": {"Yb": 0.19}}, "without_it_on_the_same_k_points": {"sizes_of_spin_moments_μB": {"Yb": 0.23}}, "list_of_orders": [{"order": "the ground state's order (spins opposed in all of the Yb–Yb pairs at 3.67 Å and half at 5.39 Å)", "energy_meV_per_magnetic_atom": -2.4}, {"order": "spins opposed in none of the Yb–Yb pairs at 3.67 Å and all at 5.39 Å", "energy_meV_per_magnetic_atom": -1.8}, {"order": "spins opposed in half of the Yb–Yb pairs at 3.67 Å and half at 5.39 Å", "energy_meV_per_magnetic_atom": -1.6}, {"order": "no moments", "energy_meV_per_magnetic_atom": -0.8}, {"order": "parallel spins", "energy_meV_per_magnetic_atom": 0}]}, "ground_state": {"method": "r²SCAN", "program": "dft", "energy_above_hull_meV_per_atom": 34}, "notes_on_the_results": {"notes": ["By their coarse meshes of k-points, the list's energies can be several meV off.", "The crystal lies 34 meV per atom above another structure of this formula, one from the Materials Project in space group Imma.", "The magnetic order is undecided, since the lowest states are too close to rank with confidence. The values are for one of them. Spins are opposed in all of the Yb–Yb pairs at 3.67 Å and in none at 5.20 Å. The spins form alternating (110) layers, 2.6 Å apart. DFT often gives a metal weak moments that the real one lacks, so this one's may not be real.", "This is the lowest state found from five collinear starts. The list's distances and energies, per Yb, are from rougher runs with fewer k-points, on the structure relaxed from parallel spins. With the full k-points, and relaxed only where that promised a gain, this state lies 2.1 meV per Yb below parallel spins. Relaxing this order promised next to no gain, so its structure is the one to which the parallel start relaxed.", "Spin–orbit coupling takes the ground state's density of states at the Fermi level from 1.09 to 1.88 per eV per atom. So large a change may come from a sharp peak, and is then unreliable."]}}